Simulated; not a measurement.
{"formula": "ZrSe3", "space_group": "P2_1/m", "property": "relaxed structure and ground state", "method": {"name": "PBE0", "program": "dft", "in_general": "The crystal is relaxed with density functional theory in a plane-wave PAW code, using PBE0, a hybrid functional with a quarter of exact exchange, with spin. DFT starts from a learned potential's guess (PET-MAD or PET-OMat) where that lies near the starting structure, and from the starting structure too where the guess goes far. A few collinear magnetic orders are tried wherever a moment survives, and the relaxation keeps the starting symmetry unless such an order lowers it. All this is at 0 K, for perfectly ordered crystals, without zero-point energy, spin–orbit coupling, a Hubbard U or long-range dispersion forces. Here r²SCAN relaxes each crystal first and searches its magnetic orders. PBE0 then relaxes it again on a coarser k-mesh, and its energy is corrected to the usual mesh by the change that r²SCAN shows between the two. In HSE06, where we tested it, that leaves an error of about 2 meV per atom in an insulator, and up to 20 in a metal. Where both functionals give a crystal no moments and a gap of over 0.15 eV, and r²SCAN shows that the coarser mesh displaces its structure, that is corrected in the same way.", "caveats": ["Here k is in the reciprocal axes of the conventional cell. PBE0 is meant for wide gaps. In our tests, those that it put under 5 eV were 0.5 eV too wide on average, though ZnO's and AgCl's were a little too narrow."]}, "structure": {"cell": {"a": 5.479, "b": 3.761, "c": 10.085, "beta": 97.25}, "sites": [["Zr", "2e", 0.2159, 0.25, 0.3536], ["Se", "2e", 0.0346, 0.25, 0.8087], ["Se", "2e", 0.6096, 0.25, 0.809], ["Se", "2e", 0.7381, 0.25, 0.4491]], "relaxed_in": "PBE0", "starting_structure": "a measured one from the Crystallography Open Database", "before_relaxation": {"space_group": "P2_1/m", "cell": {"a": 5.41, "b": 3.77, "c": 9.45, "beta": 97.5}, "sites": [["Zr", "2e", 0.215, 0.25, 0.343], ["Se", "2e", 0.045, 0.25, 0.825], ["Se", "2e", 0.612, 0.25, 0.831], ["Se", "2e", 0.736, 0.25, 0.447]]}}, "values": {"volume_Å3_per_atom": 25.77, "density_g_per_cm3": 5.29, "formation_energy_eV_per_atom": -1.237, "band_gap_eV": 2.0, "least_direct_gap_eV": 2.03, "magnetic_order": "none"}, "measured": ["Measured at an unlisted temperature: a = 5.410 Å, b = 3.770 Å, c = 9.450 Å and β = 97.50° (Naturwissenschaften 45, 416, 1958; COD 1538873). The relaxed volume is 7.9% larger. In the measured cell, the relaxed fractional coordinates put every atom within 0.21 Å of its measured place."], "notes_on_the_results": {"notes": ["Relaxed ZrSe₃: space group P2_1/m, 8 atoms in the primitive cell, 25.77 Å³ per atom, 5.29 g/cm³", "Neighbours: Zr has 8 Se (2 at 2.73, 4 at 2.74 and 2 at 2.90 Å). Se1 has 1 Se at 2.33 Å and 2 Zr at 2.74 Å. Se2 has 1 Se at 2.33 Å and 2 Zr at 2.74 Å. Se3 has 4 Zr (2 at 2.73 and 2 at 2.90 Å). The shortest Zr–Zr distance is 3.76 Å.", "The strongest bonds, judged by their lengths, form layers, and the shortest contact between those is Se–Se at 4.35 Å.", "Formation energy: −1.237 eV per atom, from hcp Zr (space group P6_3/mmc) and trigonal Se (space group P3_121).", "Magnetism: no moments.", "r²SCAN had relaxed the crystal to 25.03 Å³ per atom.", "Band gap (PBE0): 2.00 eV, indirect, from Γ to the zone-boundary point k = (0.5, 0, −0.5). The least direct gap is 2.03 eV, at the zone-boundary point k = (0, 0, 0.5). On this structure r²SCAN's gap is 0.91 eV, from a point near k = (0.14, 0, 0) to the zone-boundary point k = (0.5, 0, −0.5), and its least direct gap is 1.00 eV. Here k is in the reciprocal axes of the conventional cell. PBE0 is meant for wide gaps. In our tests, those that it put under 5 eV were 0.5 eV too wide on average, though ZnO's and AgCl's were a little too narrow."]}, "run_times": {"this_calculation": ["r²SCAN single point, 4 runs (8 atoms): from 8 s (48 k-points, spin-polarised) to 31 s (256 k-points) on 4 vCPUs, summing to 64 s.", "r²SCAN relaxation, 2 runs (8 atoms): 7 s (96 k-points, 7 steps) and 10 s (210 k-points, 4 steps) on 16 vCPUs.", "PBE0 relaxation (8 atoms, 40 k-points, 8 steps): 6.1 min on 16 vCPUs (Intel Xeon).", "r²SCAN single point with band energies (8 atoms, 120 k-points, bands at 183 k-points): 9 s on 16 vCPUs (AMD EPYC).", "r²SCAN single point with band energies (8 atoms, 120 k-points, bands at 50 k-points): 14 s on 4 vCPUs (Intel Xeon).", "PBE0 single point (8 atoms, 80 k-points): 19 s on 16 vCPUs (AMD EPYC).", "PBE0 single point with band energies (8 atoms, 80 k-points, bands at 4 k-points): 35 s on 16 vCPUs (AMD EPYC).", "Together these used 2.1 vCPU-hours."]}}